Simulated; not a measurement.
{"formula": "Mg2Cu", "space_group": "Fddd", "property": "relaxed structure and ground state", "method": {"name": "PBEsol", "program": "dft", "in_general": "The crystal is relaxed with density functional theory in a plane-wave PAW code, using PBEsol, a GGA functional, with spin. DFT starts from a learned potential's guess (PET-MAD or PET-OMat) where that lies near the starting structure, and from the starting structure too where the guess goes far. A few collinear magnetic orders are tried wherever a moment survives, and the relaxation keeps the starting symmetry unless such an order lowers it. All this is at 0 K, for perfectly ordered crystals, without zero-point energy, spin–orbit coupling, a Hubbard U or long-range dispersion forces."}, "structure": {"origin_choice": 2, "cell": {"a": 5.216, "b": 8.922, "c": 18.153}, "sites": [["Mg", "16f", 0.125, 0.291, 0.125], ["Mg", "16g", 0.125, 0.125, 0.5412], ["Cu", "16g", 0.125, 0.125, 0.2515]], "relaxed_in": "PBEsol", "starting_structure": "a measured one from the Crystallography Open Database", "before_relaxation": {"space_group": "Fddd", "origin_choice": 2, "cell": {"a": 5.284, "b": 9.07, "c": 18.25}, "sites": [["Mg", "16f", 0.125, 0.286, 0.125], ["Mg", "16g", 0.125, 0.125, 0.536], ["Cu", "16g", 0.125, 0.125, 0.253]]}}, "values": {"volume_Å3_per_atom": 17.6, "density_g_per_cm3": 3.53, "formation_energy_eV_per_atom": -0.095, "band_gap_eV": 0.0, "magnetic_order": "none"}, "measured": ["Measured at an unlisted temperature: a = 5.284 Å, b = 9.070 Å and c = 18.250 Å (Zeitschrift für Metallkunde 42, 321, 1951; COD 1525235). The relaxed volume is 3.4% smaller. In the measured cell, the relaxed fractional coordinates put every atom within 0.10 Å of its measured place."], "notes_on_the_results": {"notes": ["Relaxed Mg₂Cu: space group Fddd, 12 atoms in the primitive cell, 17.60 Å³ per atom, 3.53 g/cm³", "Neighbours: Mg1 has 4 Cu (2 at 2.70 and 2 at 2.73 Å) and 11 Mg at 2.96 to 3.37 Å. Mg2 has 4 Cu (2 at 2.68 and 2 at 2.72 Å) and 11 Mg at 2.99 to 3.37 Å. Cu has 2 Cu at 2.58 Å and 8 Mg at 2.68 to 2.73 Å.", "Formation energy: −0.095 eV per atom, from hcp Mg (space group P6_3/mmc) and fcc Cu (space group Fm-3m).", "Magnetism: no moments. No lower state came from starting with parallel spins.", "Band gap (PBEsol): none, so it is a metal. Its electrons could fill whole bands, but these overlap the next by at least 1.39 eV. The density of states at the Fermi level, averaged over about 0.1 eV, is 0.30 per eV per atom."]}, "run_times": {"this_calculation": ["PBEsol single point, 5 runs (12 atoms): from 13 s (189 k-points, spin-polarised, light settings) to 23 s (48 k-points, spin-polarised) on 4 vCPUs, summing to 87 s.", "PBEsol relaxation, 2 runs (12 atoms): 8 s (448 k-points, 4 steps) and 11 s (192 k-points, 5 steps) on 16 vCPUs.", "PBEsol single point with band energies (12 atoms, 256 k-points, bands at 184 k-points): 24 s on 16 vCPUs (Intel Xeon).", "Together these used 17 vCPU-minutes."]}}